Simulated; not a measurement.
{"formula": "CaLa2RuO6", "space_group": "P2_1/c", "property": "refractive index and optical absorption", "method": {"name": "r²SCAN by independent particles, moved to HSE06's gap, without excitons, local fields, phonons or spin–orbit coupling", "program": "dft", "known_error": "We have no test on magnets, and in our tests on 54 other crystals with direct gaps over 1.2 eV, it missed the refractive index measured below the gap by 3% on average."}, "notes": ["The onsets share the error of HSE06's gap. In our one test on a magnet of a 4d or 5d metal HSE06's gap was about 2 eV wider than the measured one, and in 44 magnetic insulators of 3d metals it missed by 0.7 eV on average.", "Coordinates of k are in the reciprocal axes of the conventional cell.", "The remaining notes are on the crystal's structure and ground state.", "r²SCAN can choose the wrong magnetic order, or give one to a crystal that really has none."], "caution": "Some of these results are doubtful; see the notes after them.", "structure": {"cell": {"a": 5.694, "b": 5.899, "c": 9.863, "beta": 124.31}, "sites": [["Ca", "2a", 0, 0, 0], ["La", "4e", 0.2669, 0.0605, 0.7516], ["Ru", "2d", 0.5, 0, 0.5], ["O", "4e", 0.1579, 0.0364, 0.2677], ["O", "4e", 0.2638, 0.6811, 0.0503], ["O", "4e", 0.3821, 0.2137, 0.0628]], "relaxed_in": "r²SCAN", "starting_structure": "a calculated one from the Alexandria database"}, "values": {"refractive_index_at_long_wavelengths": 2.26, "electronic_permittivity": 5.09, "refractive_index_at_589_nm": 3.19, "refractive_index_at_589_nm_by_polarisation": {"at 16° from a": 2.77, "along b": 3.38, "at 18° from c": 3.41}, "birefringence_at_long_wavelengths": 0.116, "birefringence_at_589_nm": 0.639, "abbe_number": null, "onset_of_direct_absorption_at_1_per_μm_eV": 1.99, "onset_above_band_gap_eV": 0.04, "onset_of_direct_absorption_at_10_per_μm_eV": 2.05, "direct_absorption_at_589_nm_per_μm": 21, "efficiency_of_an_ideal_solar_cell_0.5_μm_thick_by_direct_absorption_percent": 10.7}, "ground_state": {"method": "r²SCAN", "program": "dft", "energy_above_hull_meV_per_atom": 8, "magnetic_order": "ferromagnetic"}, "notes_on_the_results": {"notes": ["Every transition is moved up by 1.43 eV, which makes the least direct gap 1.99 eV, as in HSE06. The band gap in HSE06 is 1.96 eV, and without phonons nothing is absorbed between the two.", "The transition across r²SCAN's least direct gap, at a point near k = (0.12, 0.25, 0), is weak: its Kane energy 2|p|²/m is 0.02 eV, as a mean over polarisations. No transition at that point up to 3.0 eV higher has a mean Kane energy of 1 eV. But absorption is strong just above that gap, so the transition across the least direct gap doesn't describe the edge.", "The polarisations' onsets lie close together: their spread, from where one reaches 1 per μm to where all do, is 0.02 eV.", "Up to 9 eV, the mean ε₂, smoothed, has peaks of 5.3 at 2.2 eV, 3.4 at 5.0 eV, 6.0 at 7.4 eV and 6.4 at 8.6 eV.", "Light of 589 nm lies above the direct gap, so the index there is the real part of a complex one, which we haven't tested and which can change fast with the wavelength. The mean index doesn't rise from 656 nm to 486, where it is 2.66 and 1.93, so it has no Abbe number.", "Sunlight (AM1.5G) offers 15.6 mA/cm² above the band gap of 1.96 eV, of which a film 500 nm thick on a mirror, with no reflection at its front, absorbs 7.1. With only the radiative loss of a perfect absorber with that gap, a film's efficiency would be 10.7%. That is as uncertain as the absorption near the edge.", "The shift exceeds the gap that it corrects, so the strength of the absorption near the edge is uncertain. Where that absorption is strong, the index is uncertain too, even at long wavelengths. In a magnet one shift for all transitions is crude, and those within an ion's own shell, which colour many such crystals, are missing. r²SCAN misplaces the f levels of La, so the transitions from or to them are unreliable.", "HSE06 can hold up moments and open a false gap in a compound of a 4d or 5d metal that is really a metal, as many ruthenates and molybdates are.", "The remaining notes are on the crystal's structure and ground state.", "Without a U, the gap in r²SCAN of a compound with moments on an open d shell can be several times too narrow.", "The ground state leaves out spin–orbit coupling, which is strong on Ru, and can change or remove the moments, and with them the order and any gap."]}, "run_times": {"this_property": ["HSE06 single point with band energies (20 atoms, 30 k-points, bands at 8 k-points, spin-polarised): 1.7 min on 16 vCPUs (AMD EPYC).", "r²SCAN single point with independent-particle optics, 2 runs (20 atoms, 160 k-points, spin-polarised): 57 s (1 k-point for the optics, 94 empty bands) and 17 min (128 empty bands) on 16 vCPUs (AMD EPYC).", "Together these used 5.2 vCPU-hours."]}}